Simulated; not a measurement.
{"formula": "Cd2Sb3I", "space_group": "C2/c", "property": "relaxed structure and formation energy", "method": {"name": "r²SCAN+rVV10", "program": "dft"}, "notes": ["A learned potential took the relaxation's first steps, and DFT finished it. No distortion of lower symmetry was looked for, except any that an order of spins or orbitals brings, so the crystal may be unstable against one.", "The values with spin–orbit coupling rest on a further run, with no atom moved. All the others leave it out.", "The hull is built from a list of measured and predicted phases of these elements, in the same method. Most of those were relaxed by a learned potential and then loosely by DFT, which in a few left the potential's cell as it was.", "A label such as Sb1 counts that element's sites, in the structure's order.", "The formation energy is relative to hcp Cd, rhombohedral Sb and solid I₂.", "Our list of phases has no other structure of this formula, so none was compared.", "Without spin–orbit coupling, a narrow gap in r²SCAN+rVV10 of a compound of Sb, Te, Hg or Tl can be too wide as well as too narrow."], "values": {"formation_energy_eV_per_atom": -0.224, "energy_above_hull_meV_per_atom": 0, "cohesive_energy_eV_per_atom": 2.31, "band_gap_eV": 1.13, "gap_is_direct": false, "least_direct_gap_eV": 1.36, "density_g_per_cm3": 6.03, "volume_Å3_per_atom": 32.94, "magnetic_order": "none", "formation_energy_with_spin_orbit_eV_per_atom": -0.219, "band_gap_with_spin_orbit_eV": 1.12, "least_direct_gap_with_spin_orbit_eV": 1.31, "dimensions_of_bonding": 3, "is_polar": false, "nearest_neighbours_Å": {"Cd–Sb": 2.8, "Cd–I": 2.97}, "neighbours": {"Cd": "3 Sb (2 at 2.80 and 1 at 2.93 Å) and 1 I at 2.97 Å [CdSb₃I, with angles of 93 to 141°; 1 more I at 3.90 Å]", "Sb1": "2 Cd at 2.80 Å and 2 Sb at 2.83 Å", "Sb2": "2 Cd at 2.80 and 2.93 Å and 2 Sb at 2.81 and 2.83 Å", "I": "2 Cd at 2.97 Å (87° apart)"}, "lowest_mixture_of_other_formulas": [{"formula": "Cd4Sb2I3", "space_group": "Pa-3", "share_of_atoms": 0.5, "formation_energy_eV_per_atom": -0.403, "structure_is_from": "the Materials Project"}, {"formula": "Sb", "share_of_atoms": 0.278}, {"formula": "CdSb", "space_group": "Pbca", "share_of_atoms": 0.222, "formation_energy_eV_per_atom": -0.082, "structure_is_from": "the Materials Project"}], "energy_above_that_mixture_meV_per_atom": -5}, "structure": {"cell": {"a": 8.874, "b": 10.346, "c": 8.781, "beta": 101.32}, "sites": [["Cd", "8f", 0.2353, 0.1461, 0.296], ["Sb", "4e", 0, 0.7745, 0.25], ["Sb", "8f", 0.1422, 0.0484, 0.9786], ["I", "4e", 0, 0.3536, 0.25]], "relaxed_in": "r²SCAN+rVV10", "before_relaxation": {"source": "a calculated one, made by putting other elements into a structure from the Materials Project or the Crystallography Open Database and relaxing it with the learned potential PET-OMat", "space_group": "C2/c", "cell": {"a": 9.032, "b": 10.494, "c": 9.015, "beta": 100.99}, "sites": [["Cd", "8f", 0.2316, 0.1449, 0.291], ["Sb", "4e", 0, 0.7722, 0.25], ["Sb", "8f", 0.1402, 0.0494, 0.9751], ["I", "4e", 0, 0.3527, 0.25]]}}, "notes_on_the_results": {"notes": ["The relaxed crystal is itself among the listed phases, one built by analogy with a form of Cd₂As₃I.", "No moments survive from a start with parallel spins.", "The band gap is indirect, from a point near k = (0.82, 0, −0.2) to a point near k = (0, 0.56, 0). The least direct gap lies at a point near k = (0, 0.5, 0). Here k is in the reciprocal axes of the conventional cell."], "on_the_method": {"known_error": "On compounds with a large volume per atom in our tests, it missed measured formation enthalpies by 0.06 eV per atom and volumes by 1.7% on average. Its competing phases and elements may have used any of our builds. Put on one zero, their energies agreed within 0.13 meV per atom in nine of ten, but about one magnetic run in fifty ended in another state."}}, "run_times": {"relaxation_and_ground_state": ["r²SCAN+rVV10 single point, 2 runs (12 atoms): 18 s (18 k-points) and 29 s (30 k-points, spin-polarised) on 4 vCPUs (Intel Xeon).", "r²SCAN+rVV10 single point (12 atoms, 120 k-points): 17 s on 16 vCPUs (Intel Xeon).", "r²SCAN+rVV10 relaxation (12 atoms, 30 k-points, 8 steps): 10 s on 16 vCPUs (AMD EPYC).", "r²SCAN+rVV10 single point with band energies, 2 runs (12 atoms, 30 k-points): 14 s (bands at 46 k-points) and 20 s (bands at 31 k-points) on 16 vCPUs (Intel Xeon).", "r²SCAN+rVV10 single point with band energies (12 atoms, 30 k-points, bands at 11 k-points): 17 s on 4 vCPUs (Intel Xeon).", "r²SCAN+rVV10+SOC single point with band energies (12 atoms, 18 k-points, bands at 12 k-points): 20 s on 16 vCPUs (Intel Xeon).", "Together these used 26 vCPU-minutes."]}}